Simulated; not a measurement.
{"formula": "Y3HfIr4", "space_group": "P4/mmm", "property": "plasma frequency and Fermi velocity", "method": {"name": "r²SCAN", "program": "The DFT code and BoltzTraP2 26.3.1", "known_error": "In our tests on 28 metals, its plasma frequencies missed the measured ones by 13% in the median and were mostly too high, most of all in the magnets Fe and FeSn, at 1.7 and 2.6 times the measured."}, "notes": ["BoltzTraP2 interpolated the bands from 144 irreducible k-points. The sums over the Fermi surface are at 300 K, without spin–orbit coupling. The plasma frequency is Drude's, unscreened. All electrons are taken to have one mean free path λ, which isn't calculated. Correlations that make electrons heavier are left out."], "structure": {"cell": {"a": 3.297, "c": 14.21}, "sites": [["Y", "1a", 0, 0, 0], ["Y", "2g", 0, 0, 0.2531], ["Hf", "1b", 0, 0, 0.5], ["Ir", "2h", 0.5, 0.5, 0.1286], ["Ir", "2h", 0.5, 0.5, 0.3918]], "relaxed_in": "r²SCAN", "starting_structure": "a calculated one from the Alexandria database"}, "values": {"plasma_frequency_eV": 3.86, "rms_fermi_velocity_1e5_m_per_s": 5.36, "resistivity_times_mean_free_path_1e-16_ohm_m2": 20.7, "lowest_plasma_frequency_eV": 2.53, "highest_plasma_frequency_eV": 5.64, "resistivity_times_mean_free_path_along_best_axis_1e-16_ohm_m2": 11.0, "resistivity_times_mean_free_path_along_worst_axis_1e-16_ohm_m2": 37.2}, "ground_state": {"method": "r²SCAN", "program": "dft", "energy_above_hull_meV_per_atom": 3, "magnetic_order": "none"}, "notes_on_the_results": {"notes": ["The plasma frequency is 2.53 eV in the ab plane and 5.64 along c, with a root mean square of 3.86. On their own k-mesh, these sums have 0.38 states per eV and atom at the Fermi level.", "The resistivity times λ is 37.2 × 10⁻¹⁶ Ω m² in the ab plane and 11.0 along c, with a harmonic mean of 20.7."]}, "run_times": {"this_property": ["r²SCAN single point with band energies, 2 runs (8 atoms, 288 k-points): 17 s (bands at 63 k-points) and 27 s (bands at 144 k-points) on 4 vCPUs (AMD EPYC).", "r²SCAN single point with band energies (8 atoms, 288 k-points, bands at 320 k-points): 13 s on 16 vCPUs (AMD EPYC).", "BoltzTraP2, band interpolation and Boltzmann transport, 2 runs (8 atoms): 12 s (9 bands, 63 irreducible k-points) and 16 s (11 bands, 144 irreducible k-points) on 4 vCPUs (Intel Xeon).", "Together these used 8.3 vCPU-minutes."]}}